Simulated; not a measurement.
{"formula": "Ti4ZnGa5", "space_group": "P4/m", "property": "plasma frequency and Fermi velocity", "method": {"name": "r²SCAN", "program": "The DFT code and BoltzTraP2 26.3.1", "known_error": "In our tests on 28 metals, its plasma frequencies missed the measured ones by 13% in the median and were mostly too high, most of all in the magnets Fe and FeSn, at 1.7 and 2.6 times the measured."}, "notes": ["BoltzTraP2 interpolated the bands from 1368 irreducible k-points. The sums over the Fermi surface are at 300 K, without spin–orbit coupling. The plasma frequency is Drude's, unscreened. All electrons are taken to have one mean free path λ, which isn't calculated. Correlations that make electrons heavier are left out."], "values": {"plasma_frequency_eV": 3.21, "rms_fermi_velocity_1e5_m_per_s": 3.38, "resistivity_times_mean_free_path_1e-16_ohm_m2": 17.8, "lowest_plasma_frequency_eV": 2.95, "highest_plasma_frequency_eV": 3.34, "resistivity_times_mean_free_path_along_best_axis_1e-16_ohm_m2": 17.3, "resistivity_times_mean_free_path_along_worst_axis_1e-16_ohm_m2": 18.1}, "structure": {"cell": {"a": 6.238, "c": 3.966}, "sites": [["Ti", "4j", 0.1258, 0.304, 0], ["Zn", "1b", 0, 0, 0.5], ["Ga", "1c", 0.5, 0.5, 0], ["Ga", "4k", 0.1818, 0.6079, 0.5]], "relaxed_in": "r²SCAN", "starting_structure": "a calculated one, made by putting other elements into a structure from the Materials Project or the Crystallography Open Database and relaxing it with the learned potential PET-OMat"}, "ground_state": {"method": "r²SCAN", "program": "dft", "energy_above_hull_meV_per_atom": 24, "magnetic_order": "none"}, "notes_on_the_results": {"notes": ["The plasma frequency is 3.34 eV in the ab plane and 2.95 along c, with a root mean square of 3.21. On their own k-mesh, these sums have 0.53 states per eV and atom at the Fermi level.", "The resistivity times λ is 18.1 × 10⁻¹⁶ Ω m² in the ab plane and 17.3 along c, with a harmonic mean of 17.8."]}, "run_times": {"this_property": ["r²SCAN single point with band energies (10 atoms, 300 k-points, bands at 80 k-points): 18 s on 4 vCPUs (AMD EPYC).", "r²SCAN single point with band energies, 6 runs (10 atoms, 300 k-points): from 9 s (bands at 204 k-points) to 26 s (bands at 1,368 k-points) on 16 vCPUs (AMD EPYC), summing to 82 s.", "BoltzTraP2, band interpolation and Boltzmann transport, 4 runs (10 atoms, 7 bands): from 5 s (80 irreducible k-points) to 16 s (1,368 irreducible k-points) on 4 vCPUs (AMD EPYC), summing to 31 s.", "Together these used 25 vCPU-minutes."]}}